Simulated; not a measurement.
{"material": "amorphous SiO₂/largely crystalline HfO₂ with an oxide layer of 75% Ti and 25% Bi", "family": "dipole layers between amorphous silica and largely crystalline hafnia", "design": {"dopant": "Ti", "codopant": "Bi", "share": 25}, "added_cations_1e14_per_cm2": {"Bi": 1.81, "Ti": 5.44}, "method": "Learned potentials made this structure. NEP89 quenched the two films, and PET-MAD relaxed them, and then, with every mass set to 25 u, melted the middle of the stack at 5000 K, held it at 3200 K for 4.5 ps, cooled it to 1400 K in 9 ps and then to 100 K, and relaxed it. r²SCAN at 500 eV (PAW, Γ point, dipole correction) then relaxed it for up to 12 steps, towards 0.12 eV/Å. Atoms tagged 0 stayed where the potentials put them, and those tagged 2 moved as one body. The undoped stacks' and crystalline oxides' values were calculated beforehand in the DFT code, with the same PAW files. A threshold shift is the vacuum step of a blank, which is the same stack with a layer of HfO₂, less this stack's.", "check_against_measurements": "This method missed its check: for six elements, differences between mean shifts were 0.32 V off, where 0.25 was allowed and predicting no change gives 0.44. That supports a large change's direction, and not its size. The other quantities are unchecked. No measured shift was compared for Bi. Measured with Ti alone, in other stacks: about +0.25 V for 1 nm of its oxide (Maeng et al., Applied Physics Letters 96, 082905, 2010).", "limits": "There is no silicon channel, gate metal or fixed charge, and the layer was put at the interface by hand. The potentials have no explicit long-range electrostatics. PET-MAD's energies favour large dipoles more than r²SCAN's do, so it probably exaggerates differences between layers. The slab's free faces can set its gap. The melt's height is fixed by an assumed volume for each oxide, which the added thickness mostly repeats.", "note": "This is one small glass. Its step scatters from glass to glass by 0.6 to 1.2 V, depending on the layer, so only the mean of many is a prediction. A state's shares are as the DFT code divides it among the atoms, and another division would give other shares.", "zero_of_the_shifts": "The blank only adds HfO₂ to HfO₂, which should shift nothing, yet its vacuum step lies 0.26 ± 0.05 V from that of the stack with no layer, for an unknown cause. So the zero of these shifts is unsure by about that much, and those from the blank were mostly more negative than the measured ones.", "threshold_shift_of_all_cells_V": {"mean": -0.28, "standard_error": 0.057, "cells": 126, "mean_from_the_stack_with_no_layer": -0.018}, "r2SCAN": {"vacuum_step_hafnia_less_silica_eV": -0.981, "slab_gap_eV": 3.299, "highest_filled_state_shares": {"Si": 0.0, "O": 0.95, "Hf": 0.04, "Bi": 0.0, "Ti": 0.0}, "lowest_empty_state_shares": {"Si": 0.01, "O": 0.21, "Hf": 0.02, "Bi": 0.03, "Ti": 0.72}, "threshold_shift_V": -0.994, "largest_force_left_eV_per_angstrom": 0.105, "dopants": {"Bi": {"effective_coordination_number": 2.8, "oxygen_bond_angstrom": 2.151, "share_of_its_oxygens_on_Si": 1.0, "share_of_its_oxygens_on_Hf": 0.0}, "Ti": {"effective_coordination_number": 4.53, "oxygen_bond_angstrom": 1.894, "share_of_its_oxygens_on_Si": 0.43, "share_of_its_oxygens_on_Hf": 0.48}}, "Si_O_Si_bridges": 40, "oxygens_on_one_Si": 16, "O_O_bonds": 0}, "structure_from_the_learned_potentials": {"cell_angstrom": [10.5, 10.5, 29.0], "elements": "Si Si O O O Si O Si Si O O Si O O Si O O O O O O Si O O Si Si Si Si O O O Si O O O O Si O Si O O O O O Si O O O Si O O Si O Si O O Si O O O Si O Si O O O O O Si O Si O O O O Hf O Hf O Hf O O Hf O Hf Hf O O Hf O O O Hf O Hf O Hf O O O Hf O Hf O Hf Hf O Hf O O O O O O O O O O O O Hf O O O O Hf Hf O O Hf O O O Hf Hf Hf O Hf O O Hf O O O O Bi O O Ti O Ti O O Bi O Ti O O Ti O O O O Ti Ti O O", "tags": "01101100010001111011011010111101100111011111110010010011101000001100010021211111222212222112121221111122111221211121212122121212122221222111221111111111111111111111111", "positions_angstrom": [[5.265, 9.789, 6.191], [7.535, 5.779, 9.183], [1.643, 5.028, 13.12], [4.364, 3.748, 6.596], [8.567, 5.271, 10.32], [10.074, 2.285, 12.335], [2.082, 4.79, 7.247], [4.171, 7.804, 8.205], [0.012, 1.104, 6.918], [0.662, 5.773, 10.741], [4.382, 6.175, 7.924], [0.307, 8.926, 5.927], [2.952, 1.602, 7.401], [8.923, 1.209, 11.882], [0.954, 6.203, 12.27], [9.036, 3.792, 16.469], [7.115, 10.196, 11.262], [5.263, 8.869, 7.569], [7.164, 2.226, 10.277], [0.869, 8.999, 14.717], [6.665, 4.502, 8.717], [3.6, 7.59, 11.338], [1.798, 2.942, 9.114], [0.81, 10.486, 6.03], [4.164, 9.69, 13.242], [8.231, 9.89, 6.164], [2.253, 8.223, 15.201], [8.348, 6.598, 13.461], [7.12, 5.97, 12.526], [5.497, 10.202, 13.944], [0.596, 0.721, 8.416], [3.152, 2.303, 16.025], [0.929, 1.41, 12.215], [3.448, 6.298, 5.555], [4.139, 8.991, 5.265], [9.915, 6.574, 12.849], [2.474, 1.346, 11.686], [5.647, 4.208, 10.954], [2.056, 1.378, 8.734], [4.449, 8.81, 11.923], [9.232, 8.278, 9.764], [3.446, 8.682, 14.245], [6.463, 6.648, 10.074], [5.44, 5.354, 16.15], [10.068, 4.704, 10.269], [3.117, 2.824, 11.748], [1.498, 8.148, 5.136], [10.365, 4.466, 8.723], [7.264, 1.293, 11.61], [6.758, 9.815, 5.505], [2.825, 8.132, 7.346], [6.136, 3.285, 9.64], [8.307, 6.558, 8.016], [2.994, 7.885, 5.739], [3.714, 7.851, 9.75], [2.602, 0.754, 10.142], [5.992, 5.773, 11.374], [8.932, 0.849, 6.555], [2.095, 7.398, 11.982], [9.318, 9.075, 5.237], [3.603, 5.219, 6.816], [0.397, 2.699, 6.808], [4.455, 2.186, 7.203], [5.073, 0.924, 6.366], [4.47, 6.246, 11.801], [10.12, 3.428, 11.221], [5.297, 2.321, 8.602], [10.45, 8.149, 7.345], [1.056, 3.74, 7.916], [7.761, 0.594, 14.831], [9.045, 8.014, 8.174], [8.076, 9.159, 7.597], [2.177, 5.699, 23.805], [3.844, 7.181, 17.852], [9.173, 5.699, 23.801], [9.243, 8.492, 18.347], [9.307, 9.784, 20.083], [4.041, 5.96, 19.77], [7.819, 6.507, 17.604], [7.499, 0.547, 19.709], [9.166, 2.889, 23.861], [2.172, 0.448, 23.811], [0.424, 1.74, 23.439], [0.428, 0.487, 21.855], [9.251, 3.234, 18.505], [9.18, 9.578, 22.341], [9.178, 0.45, 23.812], [0.423, 3.213, 22.052], [3.925, 6.988, 23.437], [9.188, 1.81, 20.038], [5.798, 7.116, 19.487], [5.674, 8.138, 23.864], [7.358, 5.732, 19.635], [5.67, 0.448, 23.797], [2.191, 8.543, 18.559], [7.433, 0.481, 21.854], [2.176, 4.326, 22.333], [0.441, 4.625, 18.328], [2.274, 7.061, 19.969], [5.716, 1.77, 19.437], [6.01, 2.457, 17.515], [5.679, 9.87, 20.249], [9.17, 4.324, 22.335], [7.411, 5.735, 21.855], [0.402, 6.02, 19.741], [4.027, 0.686, 19.766], [8.99, 8.933, 16.307], [5.668, 4.328, 22.337], [2.177, 2.89, 23.862], [9.1, 4.538, 20.133], [2.175, 8.141, 23.863], [3.966, 9.767, 18.369], [0.436, 9.951, 18.05], [6.859, 2.982, 15.585], [7.429, 8.459, 22.052], [2.18, 4.553, 20.232], [5.67, 5.696, 23.815], [2.329, 1.845, 19.858], [3.913, 0.479, 21.85], [9.042, 7.051, 19.811], [5.676, 9.57, 22.334], [5.668, 2.889, 23.862], [0.496, 7.41, 18.214], [3.926, 8.455, 22.044], [7.398, 9.452, 18.436], [3.92, 1.739, 23.431], [2.106, 3.409, 18.541], [3.922, 3.203, 22.036], [5.641, 4.706, 20.281], [7.424, 6.988, 23.439], [0.428, 8.459, 22.042], [0.429, 5.736, 21.85], [7.418, 3.209, 22.042], [0.447, 0.741, 19.728], [0.428, 6.992, 23.433], [2.177, 9.576, 22.335], [3.929, 5.732, 21.853], [5.584, 8.608, 18.112], [8.025, 8.212, 13.603], [3.743, 4.706, 18.241], [7.42, 1.742, 23.433], [9.18, 8.138, 23.864], [4.165, 2.371, 14.735], [7.184, 4.176, 18.189], [9.592, 2.836, 13.763], [8.983, 9.318, 11.583], [2.092, 9.824, 20.173], [5.64, 0.869, 16.4], [0.762, 10.34, 16.083], [2.604, 3.862, 16.174], [5.968, 1.374, 14.659], [0.469, 2.148, 18.227], [7.837, 1.672, 17.941], [3.58, 4.166, 13.221], [3.768, 2.166, 17.58], [8.774, 2.313, 15.332], [6.444, 1.94, 12.813], [8.177, 5.87, 14.878], [7.467, 5.17, 16.425], [2.299, 9.025, 16.603], [3.205, 0.383, 12.732], [6.226, 8.528, 16.205], [9.994, 1.102, 15.878], [7.587, 9.229, 15.258], [3.73, 5.64, 16.593], [2.09, 1.11, 15.814], [2.558, 6.642, 15.479]]}, "structure_after_r2SCAN": {"cell_angstrom": [10.5, 10.5, 29.0], "elements": "Si Si O O O Si O Si Si O O Si O O Si O O O O O O Si O O Si Si Si Si O O O Si O O O O Si O Si O O O O O Si O O O Si O O Si O Si O O Si O O O Si O Si O O O O O Si O Si O O O O Hf O Hf O Hf O O Hf O Hf Hf O O Hf O O O Hf O Hf O Hf O O O Hf O Hf O Hf Hf O Hf O O O O O O O O O O O O Hf O O O O Hf Hf O O Hf O O O Hf Hf Hf O Hf O O Hf O O O O Bi O O Ti O Ti O O Bi O Ti O O Ti O O O O Ti Ti O O", "tags": "01101100010001111011011010111101100111011111110010010011101000001100010021211111222212222112121221111122111221211121212122121212122221222111221111111111111111111111111", "positions_angstrom": [[5.265, 9.789, 6.191], [7.565, 5.761, 9.194], [1.667, 5.099, 13.075], [4.364, 3.748, 6.596], [8.618, 5.258, 10.325], [10.262, 2.274, 12.249], [2.082, 4.79, 7.247], [4.171, 7.804, 8.205], [0.012, 1.104, 6.918], [0.762, 5.845, 10.647], [4.382, 6.175, 7.924], [0.307, 8.926, 5.927], [2.952, 1.602, 7.401], [9.138, 1.244, 11.669], [1.047, 6.273, 12.18], [9.463, 3.716, 16.39], [7.297, 10.202, 11.223], [5.263, 8.869, 7.569], [7.231, 2.206, 10.19], [1.248, 8.854, 14.638], [6.665, 4.502, 8.717], [3.713, 7.593, 11.329], [1.795, 2.94, 9.111], [0.81, 10.486, 6.03], [4.426, 9.689, 13.122], [8.231, 9.89, 6.164], [2.65, 8.103, 15.092], [8.478, 6.586, 13.38], [7.184, 5.962, 12.543], [5.766, 10.219, 13.792], [0.596, 0.721, 8.416], [3.554, 2.178, 15.919], [1.088, 1.363, 12.175], [3.448, 6.298, 5.555], [4.139, 8.991, 5.265], [9.999, 6.634, 12.696], [2.641, 1.362, 11.679], [5.728, 4.171, 10.978], [2.056, 1.378, 8.734], [4.648, 8.805, 11.792], [9.263, 8.256, 9.758], [3.814, 8.617, 14.135], [6.502, 6.62, 10.1], [5.913, 5.298, 16.11], [10.145, 4.756, 10.266], [3.208, 2.861, 11.852], [1.498, 8.148, 5.136], [10.365, 4.466, 8.723], [7.475, 1.3, 11.516], [6.758, 9.815, 5.505], [2.825, 8.132, 7.346], [6.166, 3.272, 9.632], [8.307, 6.558, 8.016], [2.994, 7.885, 5.739], [3.725, 7.827, 9.739], [2.703, 0.798, 10.115], [6.048, 5.736, 11.398], [8.932, 0.849, 6.555], [2.201, 7.457, 11.964], [9.318, 9.075, 5.237], [3.603, 5.219, 6.816], [0.397, 2.699, 6.808], [4.455, 2.186, 7.203], [5.073, 0.924, 6.366], [4.529, 6.226, 11.828], [10.303, 3.516, 11.253], [5.297, 2.321, 8.602], [10.45, 8.149, 7.345], [1.056, 3.74, 7.916], [8.129, 0.496, 14.746], [9.045, 8.014, 8.174], [8.076, 9.159, 7.597], [2.634, 5.595, 23.704], [4.308, 7.1, 17.76], [9.63, 5.595, 23.701], [9.676, 8.366, 18.263], [9.759, 9.684, 19.99], [4.494, 5.844, 19.67], [8.342, 6.407, 17.538], [7.956, 0.463, 19.606], [9.623, 2.786, 23.76], [2.629, 0.345, 23.71], [0.881, 1.637, 23.338], [0.885, 0.383, 21.755], [9.702, 3.14, 18.414], [9.637, 9.474, 22.241], [9.635, 0.346, 23.712], [0.88, 3.109, 21.952], [4.382, 6.885, 23.336], [9.632, 1.714, 19.943], [6.253, 7.008, 19.386], [6.132, 8.035, 23.764], [7.816, 5.633, 19.552], [6.128, 0.344, 23.697], [2.63, 8.445, 18.465], [7.89, 0.378, 21.754], [2.633, 4.222, 22.233], [0.894, 4.53, 18.23], [2.737, 6.962, 19.866], [6.153, 1.653, 19.337], [6.438, 2.377, 17.426], [6.121, 9.749, 20.126], [9.627, 4.22, 22.235], [7.868, 5.631, 21.754], [0.853, 5.921, 19.649], [4.46, 0.588, 19.681], [9.43, 8.841, 16.224], [6.125, 4.225, 22.237], [2.634, 2.787, 23.761], [9.562, 4.439, 20.036], [2.632, 8.037, 23.762], [4.378, 9.692, 18.268], [0.874, 9.848, 17.958], [7.263, 2.915, 15.539], [7.886, 8.355, 21.952], [2.644, 4.449, 20.128], [6.127, 5.593, 23.715], [2.772, 1.752, 19.771], [4.37, 0.376, 21.749], [9.498, 6.954, 19.752], [6.133, 9.466, 22.233], [6.125, 2.785, 23.761], [0.937, 7.308, 18.136], [4.383, 8.352, 21.944], [7.862, 9.377, 18.341], [4.377, 1.636, 23.33], [2.537, 3.302, 18.46], [4.379, 3.099, 21.936], [6.082, 4.6, 20.175], [7.881, 6.884, 23.338], [0.885, 8.355, 21.942], [0.886, 5.632, 21.749], [7.875, 3.105, 21.942], [0.89, 0.635, 19.634], [0.885, 6.889, 23.332], [2.634, 9.473, 22.235], [4.386, 5.628, 21.752], [6.024, 8.558, 18.086], [8.187, 8.197, 13.556], [4.145, 4.62, 18.098], [7.878, 1.639, 23.332], [9.637, 8.035, 23.764], [4.581, 2.229, 14.658], [7.619, 4.09, 18.117], [9.828, 2.741, 13.717], [9.151, 9.315, 11.562], [2.537, 9.73, 20.079], [6.083, 0.777, 16.34], [1.151, 10.207, 15.998], [3.01, 3.753, 15.924], [6.298, 1.313, 14.56], [0.909, 2.046, 18.137], [8.284, 1.597, 17.835], [3.547, 4.233, 13.38], [4.169, 2.112, 17.469], [9.132, 2.182, 15.301], [6.8, 1.967, 12.791], [8.493, 5.806, 14.772], [7.945, 5.063, 16.36], [2.706, 8.877, 16.505], [3.403, 0.351, 12.662], [6.618, 8.45, 16.174], [10.392, 0.976, 15.794], [7.976, 9.175, 15.254], [4.22, 5.614, 16.514], [2.495, 0.976, 15.75], [3.012, 6.525, 15.336]]}, "run_times": ["melt and quench of 2 cells with the learned potential PET-MAD, 64 runs (167 atoms): 2,158 to 6,281 s each on 4 vCPUs (AMD EPYC, Intel Xeon).", "r²SCAN relaxation, 128 runs (167 atoms): 103 to 1,185 s each on 16 vCPUs (AMD EPYC, Intel Xeon).", "HSE06 single point, 4 runs (167 atoms): 488 to 725 s each on 16 vCPUs (AMD EPYC, Intel Xeon)."]}